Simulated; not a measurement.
{"formula": "ScRuIrSi2", "space_group": "I-4m2", "property": "relaxed structure and formation energy", "method": {"name": "r²SCAN", "program": "dft", "known_error": "On alloys and other crystals with few anions or none in our tests, it missed measured formation enthalpies by 0.05 eV per atom and volumes by 1.5% on average. Its competing phases and elements may have used any of our builds. Put on one zero, their energies agreed within 0.13 meV per atom in nine of ten, but about one magnetic run in fifty ended in another state."}, "notes": ["A learned potential took the relaxation's first steps, and DFT finished it. No distortion of lower symmetry was looked for, except any that an order of spins or orbitals brings, so the crystal may be unstable against one.", "The values with spin–orbit coupling rest on a further run, with no atom moved. All the others leave it out.", "The hull is built from a list of measured and predicted phases of these elements, in the same method. Most of those were relaxed by a learned potential and then loosely by DFT, which in a few left the potential's cell as it was.", "In our tests the cohesive energies of 22 transition metals missed by 0.4 eV per atom on average, and a compound carries its elements' errors in proportion.", "The states at the Fermi level are averaged over about 0.1 eV.", "The formation energy is relative to hcp Sc (ferromagnetic in r²SCAN, unlike the real metal; the moments lower that metal by about 40 meV per Sc atom), hcp Ru, fcc Ir and diamond Si.", "Our list of phases has no other structure of this formula, so none was compared."], "structure": {"cell": {"a": 4.061, "c": 9.474}, "sites": [["Sc", "2a", 0, 0, 0], ["Ru", "2c", 0, 0.5, 0.25], ["Ir", "2d", 0, 0.5, 0.75], ["Si", "4e", 0, 0, 0.3755]], "relaxed_in": "r²SCAN", "before_relaxation": {"source": "a calculated one from the Alexandria database", "space_group": "I-4m2", "cell": {"a": 4.084, "c": 9.521}, "sites": [["Sc", "2a", 0, 0, 0], ["Ru", "2c", 0, 0.5, 0.25], ["Ir", "2d", 0, 0.5, 0.75], ["Si", "4e", 0, 0, 0.376]]}}, "values": {"formation_energy_eV_per_atom": -0.992, "energy_above_hull_meV_per_atom": 12, "cohesive_energy_eV_per_atom": 6.35, "band_gap_eV": 0.0, "states_at_fermi_level_per_eV_per_atom": 0.31, "unenhanced_sommerfeld_coefficient_mJ_per_K2_per_mol_of_atoms": 0.72, "density_g_per_cm3": 8.38, "volume_Å3_per_atom": 15.62, "magnetic_order": "none", "formation_energy_with_spin_orbit_eV_per_atom": -0.983, "band_gap_with_spin_orbit_eV": 0.0, "states_at_fermi_level_with_spin_orbit_per_eV_per_atom": 0.31, "dimensions_of_bonding": 3, "is_polar": false, "nearest_neighbours_Å": {"Ir–Si": 2.35, "Ru–Si": 2.35, "Sc–Si": 3.1}, "neighbours": {"Sc": "8 Si at 3.10 Å, 4 Ru at 3.12 Å and 4 Ir at 3.12 Å", "Ru": "4 Si at 2.35 Å, 4 Ir at 2.87 Å and 4 Sc at 3.12 Å [distorted cuboctahedron]", "Ir": "4 Si at 2.35 Å, 4 Ru at 2.87 Å and 4 Sc at 3.12 Å [distorted cuboctahedron]", "Si": "2 Ru at 2.35 Å, 2 Ir at 2.35 Å, 1 Si at 2.36 Å and 4 Sc at 3.10 Å"}, "lowest_mixture_of_other_formulas": [{"formula": "ScIrSi", "space_group": "Pnma", "share_of_atoms": 0.6, "formation_energy_eV_per_atom": -1.234, "structure_is_from": "the Materials Project"}, {"formula": "RuSi", "space_group": "P2_13", "share_of_atoms": 0.4, "formation_energy_eV_per_atom": -0.66, "structure_is_from": "the Materials Project"}], "energy_above_that_mixture_meV_per_atom": 12}, "notes_on_the_results": {"notes": ["No lower state came from starting with parallel or opposed spins."]}, "run_times": {"relaxation_and_ground_state": ["The learned potential PET-MAD, first guess at the structure, which DFT may not use (5 atoms): 26 s on 4 vCPUs (Intel Xeon).", "r²SCAN single point, 11 runs: from 5 s (5 atoms, 392 k-points, light settings) to 28 s (10 atoms, 216 k-points, spin-polarised, light settings) on 4 vCPUs (AMD EPYC), summing to 2.0 min.", "r²SCAN single point (10 atoms, 256 k-points, spin-polarised, light settings): 13 s on 16 vCPUs (AMD EPYC).", "r²SCAN relaxation (5 atoms, 512 k-points, 6 steps): 15 s on 4 vCPUs (AMD EPYC).", "r²SCAN single point with band energies (5 atoms, 600 k-points, bands at 284 k-points): 18 s on 4 vCPUs (AMD EPYC).", "r²SCAN single point with density of states (5 atoms, 243 k-points, 1,944-point k-mesh for the density of states): 13 s on 4 vCPUs (AMD EPYC).", "r²SCAN+SOC single point with density of states (5 atoms, 243 k-points, 1,944-point k-mesh for the density of states): 8 s on 16 vCPUs (AMD EPYC).", "Together these used 18 vCPU-minutes."]}}